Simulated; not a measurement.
{"formula": "Hf4FeAl", "space_group": "P4/mcc", "property": "relaxed structure and formation energy", "method": {"name": "r²SCAN", "program": "dft", "known_error": "On alloys and other crystals with few anions or none in our tests, it missed measured formation enthalpies by 0.05 eV per atom and volumes by 1.5% on average. Its competing phases and elements may have used any of our builds. Put on one zero, their energies agreed within 0.13 meV per atom in nine of ten, but about one magnetic run in fifty ended in another state."}, "notes": ["A learned potential took the relaxation's first steps, and DFT finished it. No distortion of lower symmetry was looked for, except any that an order of spins or orbitals brings, so the crystal may be unstable against one.", "The values with spin–orbit coupling rest on a further run, with no atom moved. All the others leave it out.", "The hull is built from a list of measured and predicted phases of these elements, in the same method. Most of those were relaxed by a learned potential and then loosely by DFT, which in a few left the potential's cell as it was.", "In our tests the cohesive energies of 22 transition metals missed by 0.4 eV per atom on average, and a compound carries its elements' errors in proportion.", "The states at the Fermi level are averaged over about 0.1 eV.", "The formation energy is relative to hcp Hf, ferromagnetic bcc Fe and fcc Al.", "Our list of phases has no other structure of this formula, so none was compared.", "r²SCAN puts the magnetic metals Cr, Fe and Co too low in energy beside many of their compounds, so one that has been made can seem unstable, most of all where that element is among its competing phases. In our tests, the formation energies of CoSb, Co₂P, Zr₂Co, HfCo₂, FeGe, FeSi and Cr₃Si lay about 0.1 to 0.2 eV per atom above measured ones, but those of Pt's alloys with Cr or Fe (CrPt₃, FePt, FePt₃ and Fe₃Pt) lay about as far below."], "values": {"formation_energy_eV_per_atom": -0.153, "energy_above_hull_meV_per_atom": 84, "cohesive_energy_eV_per_atom": 5.77, "band_gap_eV": 0.0, "states_at_fermi_level_per_eV_per_atom": 0.72, "unenhanced_sommerfeld_coefficient_mJ_per_K2_per_mol_of_atoms": 1.7, "density_g_per_cm3": 11.34, "volume_Å3_per_atom": 19.44, "magnetic_order": "none", "formation_energy_with_spin_orbit_eV_per_atom": -0.16, "band_gap_with_spin_orbit_eV": 0.0, "states_at_fermi_level_with_spin_orbit_per_eV_per_atom": 0.73, "dimensions_of_bonding": 3, "is_polar": false, "nearest_neighbours_Å": {"Hf–Fe": 2.63, "Al–Al": 2.78}, "neighbours": {"Hf": "2 Fe at 2.63 Å (64° apart), 2 Al at 2.93 Å and 11 Hf at 3.14 to 3.71 Å", "Fe": "8 Hf at 2.63 Å and 2 Fe at 2.78 Å", "Al": "2 Al at 2.78 Å and 8 Hf at 2.93 Å"}, "lowest_mixture_of_other_formulas": [{"formula": "Hf4Al3", "space_group": "P6/mmm", "share_of_atoms": 0.389, "formation_energy_eV_per_atom": -0.446, "structure_is_from": "the Materials Project"}, {"formula": "Hf", "share_of_atoms": 0.361}, {"formula": "HfFe2", "space_group": "Fd-3m", "share_of_atoms": 0.25, "formation_energy_eV_per_atom": -0.256, "structure_is_from": "the Materials Project"}], "energy_above_that_mixture_meV_per_atom": 84}, "structure": {"cell": {"a": 6.481, "c": 5.554}, "sites": [["Hf", "8m", 0.1505, 0.31, 0], ["Fe", "2a", 0, 0, 0.25], ["Al", "2c", 0.5, 0.5, 0.25]], "relaxed_in": "r²SCAN", "before_relaxation": {"source": "a calculated one from the Alexandria database", "space_group": "P4/mcc", "cell": {"a": 6.503, "c": 5.552}, "sites": [["Hf", "8m", 0.1503, 0.3121, 0], ["Fe", "2a", 0, 0, 0.25], ["Al", "2c", 0.5, 0.5, 0.25]]}}, "notes_on_the_results": {"notes": ["No lower state came from starting with parallel or opposed spins. The first, coarse run had moments, which died in the relaxation."]}, "run_times": {"relaxation_and_ground_state": ["The learned potential PET-OMat, first guess at the structure, which DFT may not use (12 atoms): 15 s on 4 vCPUs (AMD EPYC).", "r²SCAN single point, 13 runs (12 atoms): from 19 s (200 k-points, light settings) to 1.9 min (180 k-points, spin-polarised, light settings) on 4 vCPUs (Intel Xeon), summing to 13 min.", "r²SCAN single point, 8 runs (24 atoms, spin-polarised, light settings): from 24 s (90 k-points) to 4.0 min (128 k-points) on 16 vCPUs, summing to 10 min.", "r²SCAN relaxation, 8 runs (spin-polarised): from 41 s (12 atoms, 160 k-points, 9 steps) to 3.4 min (12 atoms, 144 k-points, 11 steps) on 16 vCPUs, summing to 15 min.", "r²SCAN single point with band energies (12 atoms, 180 k-points, bands at 100 k-points): 11 s on 16 vCPUs (AMD EPYC).", "r²SCAN single point with density of states (12 atoms, 108 k-points, 864-point k-mesh for the density of states): 16 s on 16 vCPUs (Intel Xeon).", "r²SCAN+SOC single point with density of states (12 atoms, 108 k-points, 864-point k-mesh for the density of states): 53 s on 16 vCPUs (Intel Xeon).", "Together these used 8.0 vCPU-hours."]}}